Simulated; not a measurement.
{"series": "Capture at the levels of Pt_Mg in rock-salt MgO", "what_changes": "the charge", "about": "These values are gathered from the members' own records, and the series may have further members that aren't given here. A pair of members is compared in the methods that have both. The methods disagree on it if two put it in opposite orders, each by more than any stated margin, and it's otherwise too close to tell if one is within that margin. Signs are counted likewise. A percentage is null where the mean size is within the margin. Agreement between methods doesn't show that they're right.", "quantities": [{"quantity": "the level above the valence band, in eV", "methods_and_checks": ["DFT, in supercells of 120 to 224 sites, with the screened hybrid HSE06, r²SCAN with 1/ε∞ of exact exchange (DD-r²SCAN), the middle-range hybrid HISS and plain r²SCAN. Each has its own band edges and its own curves, along the line between the two charges' minima. A small v is a vacancy. HSE06's levels passed their lab check, missing 55 measured ones, mostly in Si, Ge and GaN, by 0.13 eV on average (10% of the gap), while HISS's and r²SCAN's failed it. HSE06's differences within a host missed by 0.14 eV, nearly their own mean size, its only three in oxides were about 0.4 eV too shallow, and no gate oxide or silicon nitride was checked."], "members": [{"member": "(+2/+1)", "note": "Its own record has further notes.", "HSE06": 2.72, "DD-r²SCAN": 3.61, "HISS": 3.26, "r²SCAN": 1.97}, {"member": "(+1/0)", "note": "Its own record has further notes.", "HSE06": 3.31, "DD-r²SCAN": 4.14, "HISS": 3.87, "r²SCAN": 2.56}, {"member": "(0/-1)", "HSE06": 4.8, "DD-r²SCAN": 6.03, "HISS": 5.55, "r²SCAN": 4.14}, {"member": "(-1/-2)", "note": "Its own record has further notes.", "HSE06": 5.5, "DD-r²SCAN": 6.69, "HISS": 6.33, "r²SCAN": 4.69}], "agreement": {"margin": 0.03, "all methods": {"on_each_member's_sign": {"agree": 4, "disagree": 0}, "on_each_pair's_order": {"agree": 6, "disagree": 0}}, "DD-r²SCAN against HSE06": {"on_each_member's_sign": {"agree": 4, "disagree": 0}, "on_each_pair's_order": {"agree": 6, "disagree": 0}, "mean_difference": 1.04, "mean_absolute_difference_as_percent_of_the_mean_size": 25.4, "mean_absolute_difference_in_changes_between_members_as_percent_of_their_mean_size": 15.3}, "HISS against HSE06": {"on_each_member's_sign": {"agree": 4, "disagree": 0}, "on_each_pair's_order": {"agree": 6, "disagree": 0}, "mean_difference": 0.67, "mean_absolute_difference_as_percent_of_the_mean_size": 16.4, "mean_absolute_difference_in_changes_between_members_as_percent_of_their_mean_size": 10.8}, "r²SCAN against HSE06": {"on_each_member's_sign": {"agree": 4, "disagree": 0}, "on_each_pair's_order": {"agree": 6, "disagree": 0}, "mean_difference": -0.742, "mean_absolute_difference_as_percent_of_the_mean_size": 18.2, "mean_absolute_difference_in_changes_between_members_as_percent_of_their_mean_size": 4.6}}}, {"quantity": "the mean of the two charges' relaxation energies, in eV", "methods_and_checks": ["DFT, in supercells of 120 to 224 sites, with the screened hybrid HSE06, r²SCAN with 1/ε∞ of exact exchange (DD-r²SCAN), the middle-range hybrid HISS and plain r²SCAN. Each has its own band edges and its own curves, along the line between the two charges' minima. A small v is a vacancy. These missed their lab check: 20 in HSE06, mostly in GaN, were too large by 0.17 eV on average (53% of their mean), as an offset and not a factor, though changes within a host were good to 28%."], "members": [{"member": "(+2/+1)", "note": "Its own record has further notes.", "HSE06": 1.75, "DD-r²SCAN": 1.89, "HISS": 1.91, "r²SCAN": 1.63}, {"member": "(+1/0)", "note": "Its own record has further notes.", "HSE06": 1.68, "DD-r²SCAN": 1.82, "HISS": 1.83, "r²SCAN": 1.57}, {"member": "(0/-1)", "HSE06": 1.49, "DD-r²SCAN": 1.58, "HISS": 1.58, "r²SCAN": 1.45}, {"member": "(-1/-2)", "note": "Its own record has further notes.", "HSE06": 2.18, "DD-r²SCAN": 2.37, "HISS": 2.36, "r²SCAN": 2.1}], "agreement": {"margin": 0.03, "all methods": {"on_each_member's_sign": {"agree": 4, "disagree": 0}, "on_each_pair's_order": {"agree": 6, "disagree": 0}}, "DD-r²SCAN against HSE06": {"on_each_member's_sign": {"agree": 4, "disagree": 0}, "on_each_pair's_order": {"agree": 6, "disagree": 0}, "mean_difference": 0.14, "mean_absolute_difference_as_percent_of_the_mean_size": 7.9, "mean_absolute_difference_in_changes_between_members_as_percent_of_their_mean_size": 14.0}, "HISS against HSE06": {"on_each_member's_sign": {"agree": 4, "disagree": 0}, "on_each_pair's_order": {"agree": 6, "disagree": 0}, "mean_difference": 0.145, "mean_absolute_difference_as_percent_of_the_mean_size": 8.2, "mean_absolute_difference_in_changes_between_members_as_percent_of_their_mean_size": 13.1}, "r²SCAN against HSE06": {"on_each_member's_sign": {"agree": 4, "disagree": 0}, "on_each_pair's_order": {"agree": 6, "disagree": 0}, "mean_difference": -0.0875, "mean_absolute_difference_as_percent_of_the_mean_size": 4.9, "mean_absolute_difference_in_changes_between_members_as_percent_of_their_mean_size": 12.6}}}, {"quantity": "the classical barrier to capturing an electron, in eV, where the level is in the gap and the curves give one under 2.5", "methods_and_checks": ["DFT, in supercells of 120 to 224 sites, with the screened hybrid HSE06, r²SCAN with 1/ε∞ of exact exchange (DD-r²SCAN), the middle-range hybrid HISS and plain r²SCAN. Each has its own band edges and its own curves, along the line between the two charges' minima. A small v is a vacancy. These missed their lab check: half of 16 in HSE06 were 0.12 to 2.3 eV where the measured activation energy is under 0.09, so a high one doesn't show that the real capture is slow."], "members": [{"member": "(+2/+1)", "note": "Its own record has further notes. HSE06's, DD-r²SCAN's, HISS's and r²SCAN's rest on an extended curve."}, {"member": "(+1/0)", "note": "Its own record has further notes."}, {"member": "(0/-1)", "note": "HSE06's, DD-r²SCAN's, HISS's and r²SCAN's rest on an extended curve.", "HSE06": 0.01, "HISS": 0.08, "r²SCAN": 0.0}, {"member": "(-1/-2)", "note": "Its own record has further notes.", "DD-r²SCAN": 0.04}]}, {"quantity": "the classical barrier to capturing a hole, in eV, where the level is in the gap and the curves give one under 2.5", "methods_and_checks": ["DFT, in supercells of 120 to 224 sites, with the screened hybrid HSE06, r²SCAN with 1/ε∞ of exact exchange (DD-r²SCAN), the middle-range hybrid HISS and plain r²SCAN. Each has its own band edges and its own curves, along the line between the two charges' minima. A small v is a vacancy. These missed their lab check: half of 16 in HSE06 were 0.12 to 2.3 eV where the measured activation energy is under 0.09, so a high one doesn't show that the real capture is slow."], "members": [{"member": "(+2/+1)", "note": "Its own record has further notes.", "r²SCAN": 0.03}, {"member": "(+1/0)", "note": "Its own record has further notes. HSE06's, DD-r²SCAN's, HISS's and r²SCAN's rest on an extended curve."}, {"member": "(0/-1)"}, {"member": "(-1/-2)", "note": "Its own record has further notes. HSE06's and r²SCAN's rest on an extended curve."}]}]}